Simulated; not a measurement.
{"formula": "SbPO4", "space_group": "P2_1/m", "property": "point defect", "of": {"defect": "C on O's site", "site": ["O", "4f", 0.1758, 0.5698, 0.2301]}, "method": {"name": "r²SCAN+rVV10 supercell at one k-point, searched from several starting structures in PBEsol, corrected for its size, and set against HSE06's band edges", "program": "VASP 6.6.1, with our DFT code for the band edges and the permittivity, and pydefect 0.10.1 for the correction", "known_error": "Twenty-four acceptors' levels were 0.26 eV from measured ones on average, and mostly too deep; formation energies were 0.5 eV off for Schottky and Frenkel pairs, nearly all in halides, and a like calculation of neutral oxygen vacancies was 0.8 eV off."}, "notes": ["Charges from +4 to −2 were calculated, in a supercell of 48 atoms whose images lie 9.5 Å apart. There, at one mean-value k-point, away from Γ, VASP relaxed 24 defect structures with PBEsol, and then, with r²SCAN+rVV10, the best at each charge that the defect held. A relaxation stops, often at its first step in the second functional, once it is predicted to gain under 4 meV more in the first or 8 meV in the second, and that gain is counted. One that runs out of steps may have up to 50 meV left. The size correction (after Kumagai and Oba) uses a static permittivity of 6 to 33 by axis. Of three sites it is on the one that is lowest at a charge of −2, by 0.09 and 0.29 eV in PBEsol. Its other charges were started only there, and on another site its levels may differ.", "The remaining notes are on the crystal's structure and ground state.", "The gap in r²SCAN+rVV10 is typically 20 to 30% too narrow, by our tests."], "caution": "Some of these results are doubtful; see the notes after them.", "structure": {"cell": {"a": 4.728, "b": 6.761, "c": 5.069, "beta": 94.91}, "sites": [["Sb", "2e", 0.2044, 0.25, 0.1733], ["P", "2e", 0.7227, 0.25, 0.6083], ["O", "2e", 0.3948, 0.25, 0.5523], ["O", "2e", 0.8277, 0.25, 0.3251], ["O", "4f", 0.1758, 0.5698, 0.2301]], "relaxed_in": "r²SCAN+rVV10", "starting_structure": "a calculated one from the Materials Project"}, "values": {"stable_charges": null, "transition_levels": null, "formation_energy_with_fermi_level_at_valence_band_top_eV": null, "formation_energy_with_fermi_level_in_mid_gap_eV": null}, "ground_state": {"method": "r²SCAN+rVV10", "program": "our DFT code", "energy_above_hull_meV_per_atom": 0, "magnetic_order": "none"}, "notes_on_the_results": {"notes": ["The band edges are HSE06's, by our DFT code, 5.5 eV apart. Aligned by the mean electrostatic potential, HSE06's valence-band top lies 0.52 eV below r²SCAN+rVV10's, and its conduction-band bottom 0.38 eV above r²SCAN+rVV10's, whose gap is 4.56 eV with the supercell's settings. These values leave out spin–orbit coupling, which narrows the ground state's gap by 0.03 eV. Unless it is said below, a deep level stays put while those edges move, so its depth changes by that edge's shift.", "The defect's levels aren't settled, since at a charge of +3, +2 and 0 the whole cell rearranged. Started from the same rearrangement, the perfect supercell gains nothing that matters in PBEsol, so the rearrangement is the defect's own, and reaches too far for this cell.", "The study goes on without counting those runs of the defect, so none of the numbers below is settled. As the Fermi level rises through the gap, the defect's charge goes from +4 to −1, then −2. (+4/−1) lies 1.65 eV above the valence-band top and 3.81 eV below the conduction-band bottom. It takes more than one electron at once (negative U), and there the charge +3 lies 0.17 eV higher, +2 lies 1.08 eV higher, +1 lies 0.08 eV higher and 0 lies 0.08 eV higher. (−1/−2) lies 2.81 eV above the valence-band top and 2.65 eV below the conduction-band bottom.", "At a charge of −2, it has 1 P at 1.66 Å and 2 Sb at 2.05 to 2.11 Å, where O had 1 P at 1.52 Å and 1 Sb at 2.19 Å. At a charge of −1, with one unpaired electron and 73% of the atoms' spin on one C, it has 1 P at 1.71 Å and 2 Sb at 2.17 to 2.25 Å, where O had 1 P at 1.52 Å and 1 Sb at 2.19 Å, and lies 0.3 Å off the site. At a charge of +4, it has 1 O at 1.24 Å, where O had 1 P at 1.52 Å (of which 1 P is now 1.86 Å away), and lies 2.0 Å off the site, and one O atom has moved 1.9 Å towards the defect's site.", "Formation energy, not settled: 3.90 eV with the Fermi level in mid-gap (−1.64 eV at the valence-band top and −1.48 eV at the conduction-band bottom), under the conditions of growth that favour the defect most, with chemical potentials, counted from the elements at 0 K, of 0.00 eV for C and −3.07 eV for O, in equilibrium with elemental C, elemental Sb and solid Sb₂P₄O₁₃ (structure by analogy). Where the energy is below zero, the defect would form until it had moved the Fermi level.", "At a charge of −2 the defect can capture a hole from the valence-band top, which frees 2.81 eV. Its luminescence isn't settled, since its levels aren't, so these numbers are only for information. The atoms then move, by 5.0 amu^½ Å in mass-weighted distance, and give 1.04 eV to phonons, so the emission peaks at 1.77 eV. Of that relaxation, 0.40 eV is the correction for the cell's size, mostly for the ions' polarisation beyond it. The motion and its forces are only those within the cell. By the forces that set off that motion, the phonons' mean energy is 64 meV, and so the Huang–Rhys factor is 16. That makes the band 0.61 eV wide at half its height in the cold, and 0.66 eV at 300 K. The two states' parabolas cross 0.75 eV up, which is the classical barrier to capture without light. Any error in HSE06's gap passes into these energies.", "At a charge of +3, +2 and 0 at least one starting structure didn't settle, or rearranged the whole cell, and is left out.", "These further numbers aren't settled. States at a charge of +3, +2 and 0 aren't counted, since the whole cell rearranged. If they are counted, then by r²SCAN+rVV10's own states, at +4, +3, +2, +1, 0, −1 and −2, (+4/+2) lies 1.60 eV above the valence-band top, (+2/−1) lies 1.69 eV above the valence-band top, the uncounted state at a charge of +3 misses being stable by 0.21 eV and the uncounted state at a charge of 0 misses being stable by 0.19 eV.", "No charge more positive than +4 was calculated, though it may reach one, so a level may be missing, and the formation energy too high. At a charge of +4 it has moved so far that it is really an interstitial beside a vacancy. Only the nearest neighbours are listed, so longer bonds may be left out."]}, "run_times": {"this_property": ["Our DFT code, r²SCAN single point, 2 runs (12 atoms): 7 s (60 k-points) and 16 s (240 k-points) on 4 vCPUs (AMD EPYC).", "Our DFT code, r²SCAN single point with band energies (12 atoms, 60 k-points, bands at 128 k-points): 8 s on 16 vCPUs (AMD EPYC).", "Our DFT code, r²SCAN single point with band energies, 2 runs (12 atoms): 8 s (108 k-points, bands at 4 k-points) and 10 s (60 k-points, bands at 29 k-points) on 4 vCPUs (AMD EPYC).", "Our DFT code, HSE06 single point with band energies (12 atoms, 45 k-points, bands at 6 k-points): 54 s on 16 vCPUs (AMD EPYC).", "Our DFT code, r²SCAN DFPT Γ-point phonons, permittivity and Born charges with their ground state (12 atoms, 60 k-points, further k-points of its own for the field's response): 22 s on 16 vCPUs (AMD EPYC).", "pydefect, finite-size charge corrections, 31 runs: 2 to 4 s each on 4 vCPUs, summing to 72 s.", "Its runs, timed or not, include those on the perfect crystal, and any on an element, but not those behind its hull of competing phases."]}}